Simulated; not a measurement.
{"formula": "InVO4", "space_group": "P2/c", "property": "relaxed structure and formation energy", "method": {"name": "r²SCAN", "program": "dft", "known_error": "On oxides and halides in our tests, it missed measured formation enthalpies by 0.07 eV per atom and volumes by 1% on average."}, "notes": ["A learned potential took the relaxation's first steps, and DFT finished it. No distortion of lower symmetry was looked for, except any that an order of spins or orbitals brings, so the crystal may be unstable against one.", "The hull is built from a list of measured and predicted phases of these elements, in the same method. Most of those were relaxed by a learned potential and then loosely by DFT, which in a few left the potential's cell as it was.", "In our tests the cohesive energies of 22 transition metals missed by 0.4 eV per atom on average, and a compound carries its elements' errors in proportion.", "A label such as O1 counts that element's sites, in the structure's order.", "The formation energy is relative to tetragonal In, bcc V and O₂ molecules.", "A real form can lie above another if it is made at high pressure or temperature. DFT can also misrank two forms, as r²SCAN puts rutile above anatase, and hcp Co above bcc.", "The gap in r²SCAN is typically 20 to 30% too narrow, by our tests."], "caution": "Some of these results are doubtful; see the notes after them.", "structure": {"cell": {"a": 4.737, "b": 5.631, "c": 4.942, "beta": 92.14}, "sites": [["In", "2e", 0, 0.2005, 0.25], ["V", "2f", 0.5, 0.681, 0.25], ["O", "4g", 0.2515, 0.1235, 0.6111], ["O", "4g", 0.2897, 0.4033, 0.0441]], "relaxed_in": "r²SCAN", "before_relaxation": {"source": "a calculated one from the Materials Project", "space_group": "P2/c", "cell": {"a": 4.795, "b": 5.72, "c": 5.029, "beta": 92.61}, "sites": [["In", "2e", 0, 0.1972, 0.25], ["V", "2f", 0.5, 0.6746, 0.25], ["O", "4g", 0.2503, 0.1245, 0.612], ["O", "4g", 0.2899, 0.4044, 0.047]]}}, "values": {"formation_energy_eV_per_atom": -2.224, "energy_above_hull_meV_per_atom": 57, "cohesive_energy_eV_per_atom": 5.3, "band_gap_eV": 1.98, "gap_is_direct": true, "least_direct_gap_eV": 1.98, "density_g_per_cm3": 5.79, "volume_Å3_per_atom": 10.98, "magnetic_order": "none", "dimensions_of_bonding": 3, "is_polar": false, "nearest_neighbours_Å": {"V–O": 1.73, "In–O": 2.08}, "neighbours": {"In": "6 O (2 at 2.08, 2 at 2.15 and 2 at 2.30 Å) [InO₆ octahedron, uneven bonds, angles 75 to 113°; 2 more O at 2.97 Å]", "V": "6 O (2 at 1.73, 2 at 1.85 and 2 at 2.10 Å) [VO₆ octahedron, uneven bonds, angles 72 to 103°]", "O1": "1 V at 1.73 Å and 2 In at 2.15 and 2.30 Å", "O2": "2 V at 1.85 and 2.10 Å and 1 In at 2.08 Å"}, "shortest_distances_of_other_pairs_Å": {"V–V": 3.2, "In–In": 3.35, "In–V": 3.42}, "lowest_mixture_of_other_formulas": [{"formula": "InV3O9", "space_group": "C2/c", "share_of_atoms": 0.722, "formation_energy_eV_per_atom": -2.385, "structure_is_from": "Alexandria"}, {"formula": "In2O3", "space_group": "Ia-3", "share_of_atoms": 0.278, "formation_energy_eV_per_atom": -1.851, "structure_is_from": "the Materials Project"}], "energy_above_that_mixture_meV_per_atom": 12}, "measured": ["Measured on InVO4 (phase not stated): density 4.61 g/cm³ (crystalline phase).", "Measured on VInO4 (Cmcm): volume 13.53 Å³/atom (diffraction)."], "notes_on_the_results": {"notes": ["In a separate calculation of its elastic constants at 0 K, a strain lowered the structure's energy, so it came out mechanically unstable. These values are for it undistorted.", "The crystal lies 57 meV per atom above another structure of this formula, a measured one (COD 2106117) in space group Cmcm. That structure has a formation energy of −2.281 eV per atom and 13.6 Å³ per atom, and is listed with 12 atoms in its primitive cell. On its own mesh of k-points, that structure's gap is 3.6 eV in r²SCAN.", "The relaxed crystal is itself among the listed phases, one from the Materials Project, and the Materials Project or the COD lists a sample in its space group.", "No moments survive from a start with parallel spins.", "The band gap is direct, at the zone-boundary point k = (0, 0.5, 0). Here k is in the reciprocal axes of the conventional cell."]}, "run_times": {"relaxation_and_ground_state": ["r²SCAN single point, 2 runs (12 atoms): 20 s (300 k-points) and 71 s (72 k-points, spin-polarised) on 4 vCPUs (Intel Xeon).", "r²SCAN relaxation (12 atoms, 72 k-points, 8 steps): 2.0 min on 4 vCPUs (Intel Xeon).", "r²SCAN single point with band energies (12 atoms, 72 k-points, bands at 139 k-points): 28 s on 16 vCPUs (Intel Xeon).", "r²SCAN single point with band energies, 2 runs (12 atoms, 72 k-points): 5 s (bands at 9 k-points) and 14 s (bands at 25 k-points) on 4 vCPUs (Intel Xeon).", "Together these used 23 vCPU-minutes."]}}